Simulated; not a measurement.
{"formula": "Ca4BiSbS", "space_group": "I4mm", "property": "Seebeck coefficient against doping and temperature", "of": {"carriers": "holes"}, "method": {"name": "Boltzmann equation at a constant relaxation time, on r²SCAN's bands with spin–orbit coupling and without rVV10", "program": "The DFT code and BoltzTraP2 26.3.1", "known_error": "In our tests on 18 doped crystals with gaps under 1 eV in r²SCAN, it missed 76 measured coefficients by 24 μV/K in the median, and nine in ten by under 100. Our checks add no k-points between the lines that a note describes, so a value can occasionally be off by several times what they show, above all where many bands cross near an edge, as in a supercell."}, "notes": ["Each mass is that of one parabolic band with as many holes and the same conductivity or Seebeck coefficient. Those are of the holes alone, and count the undoped crystal's own among them.", "The values without an axis are for grains of all orientations side by side.", "While one sign of carrier conducts, the coefficient depends on how the relaxation time changes with energy, and not on its length. The second set of values has scattering in proportion to the density of states, which in doped crystals missed measurements by more, nearly always falling short, and sometimes had the wrong sign.", "Doping only moves the Fermi level in the static crystal's bands, which is crude at 10²¹ per cm³. Phonon drag and polarons are left out, and whether the crystal can be so doped or so heated isn't calculated.", "The remaining notes are on the crystal's structure and ground state.", "Without spin–orbit coupling, the gap in r²SCAN+rVV10 of a compound of Pb, Bi or Po can be far wider than the real one, as it is in PbTe and Bi₂Te₃.", "With spin–orbit coupling a gap in r²SCAN+rVV10 is usually too narrow, so it needn't be nearer the real one than the gap without."], "caution": "Some of these results are doubtful; see the notes after them.", "values": {"net_doping_per_cm3": [1e+18, 1e+19, 1e+20, 1e+21], "seebeck_coefficient_microvolt_per_K": {"300 K": [344, 168, 71, null], "600 K": [467, 278, 130, 39], "900 K": [466, 348, 178, 59]}, "seebeck_coefficient_with_scattering_by_density_of_states_microvolt_per_K": {"300 K": [276, 102, 24, null], "600 K": [377, 188, 54, -16], "900 K": [411, 251, 89, -14]}, "seebeck_coefficient_by_axis_microvolt_per_K": {"a": {"300 K": [356, 182, 82, null], "600 K": [488, 299, 143, 45], "900 K": [444, 367, 191, 67]}, "c": {"300 K": [335, 157, 56, null], "600 K": [444, 254, 110, 26], "900 K": [498, 322, 155, 39]}}, "conductivity_over_relaxation_time_1e18_per_ohm_m_s": {"300 K": [0.084, 0.77, 5.9, null], "600 K": [0.068, 0.66, 5.5, 32], "900 K": [0.065, 0.57, 5.0, 29]}, "conductivity_over_relaxation_time_by_axis_1e18_per_ohm_m_s": {"a": {"300 K": [0.056, 0.54, 5.2, null], "600 K": [0.053, 0.52, 5.0, 33], "900 K": [0.057, 0.49, 4.7, 31]}, "c": {"300 K": [0.14, 1.2, 7.2, null], "600 K": [0.099, 0.93, 6.6, 28], "900 K": [0.081, 0.72, 5.7, 26]}}, "undoped_seebeck_coefficient_microvolt_per_K": {"600 K": 67, "900 K": 56}, "undoped_seebeck_coefficient_with_scattering_by_density_of_states_microvolt_per_K": {"600 K": 314, "900 K": 257}, "undoped_seebeck_coefficient_by_axis_microvolt_per_K": {"a": {"600 K": -188, "900 K": -104}, "c": {"600 K": 633, "900 K": 466}}, "undoped_conductivity_over_relaxation_time_1e18_per_ohm_m_s": {"600 K": 0.001, "900 K": 0.029}, "undoped_conductivity_over_relaxation_time_by_axis_1e18_per_ohm_m_s": {"a": {"600 K": 0.001, "900 K": 0.031}, "c": {"600 K": 0.00093, "900 K": 0.024}}, "undoped_carriers_of_each_sign_per_cm3": {"600 K": 8200000000000000.0, "900 K": 2.9e+17}, "fermi_level_below_the_valence_band_top_eV": {"300 K": [-0.04, 0.04, 0.18, null], "600 K": [-0.14, -0.02, 0.15, 0.49], "900 K": [-0.28, -0.1, 0.12, 0.46]}, "conductivity_mass_in_electron_masses": {"300 K": [0.34, 0.36, 0.48, null], "600 K": [0.41, 0.43, 0.51, 0.89], "900 K": [0.49, 0.5, 0.56, 0.97]}, "seebeck_mass_in_electron_masses": {"300 K": [0.31, 0.34, 0.53, null], "600 K": [0.41, 0.42, 0.54, 0.66], "900 K": [0.49, 0.5, 0.57, 0.67]}, "highest_power_factor_over_relaxation_time_1e10_W_per_m_K2_s": {"300 K": 3.0, "600 K": 9.6, "900 K": 17}, "doping_at_that_power_factor_per_cm3": {"300 K": 1e+20, "600 K": 2e+20, "900 K": 2e+20}, "seebeck_coefficient_at_that_power_factor_microvolt_per_K": {"300 K": 68, "600 K": 109, "900 K": 134}, "with_a_coefficient_of_at_least_100_microvolt_per_K": {"highest_power_factor_over_relaxation_time_1e10_W_per_m_K2_s": {"300 K": 2.6}, "doping_at_that_power_factor_per_cm3": {"300 K": 4e+19}, "seebeck_coefficient_at_that_power_factor_microvolt_per_K": {"300 K": 100}}, "gap_of_these_bands_eV": 0.82}, "structure": {"cell": {"a": 5.139, "c": 16.438}, "sites": [["Ca", "2a", 0, 0, 0], ["Ca", "2a", 0, 0, 0.3494], ["Ca", "4b", 0, 0.5, 0.1721], ["Bi", "2a", 0, 0, 0.8096], ["Sb", "2a", 0, 0, 0.539], ["S", "2a", 0, 0, 0.1741]], "relaxed_in": "r²SCAN+rVV10", "starting_structure": "a calculated one from the Open Quantum Materials Database"}, "ground_state": {"method": "r²SCAN+rVV10", "program": "dft", "energy_above_hull_meV_per_atom": 81, "magnetic_order": "none"}, "notes_on_the_results": {"notes": ["The undoped crystal's own electrons and holes change the coefficient by 10 μV/K or more up to 10¹⁸ per cm³ at 900 K, and the second set's often at heavier doping and lower temperature too. Those values hang on the gap, and on giving electrons and holes the same relaxation time. r²SCAN usually makes a gap too narrow. HSE06 gives these bands a gap of 1.03 eV.", "The bands have a gap of 0.82 eV, against a gap of 1.12 eV without spin–orbit coupling.", "Within 0.3 eV of their top, the valence bands have maxima at Γ (one valley) and at Γ (one valley, 0.13 eV lower).", "The sums count the calculated bands' states within 1.2 eV of the band edges, with BoltzTraP2's limit on the Fermi function's argument (fd._FD_XMAX) set to 60. For the second set, our script finds the mean squared velocity at each energy in bins of 0.005 meV, on up to eight randomly shifted k-meshes.", "BoltzTraP2 interpolated the bands from 233 k-points that symmetry leaves distinct, and misses further points near the edges by about 1 meV. The crystal's lattice planes lie up to 8.2 Å apart, so each k-point near a band edge was put on a line of 16 across the zone, at right angles to those planes. As a check, the sums were repeated with lines of half as many, and with a Fourier series that is smoother from one line to the next, each time with other random shifts. That changes the given tables of Seebeck coefficients and conductivities by 2% or less, with a coefficient's size taken as at least 86 μV/K and at most 500.", "The undoped values hang on the gap, and the coefficient above all on the assumption that electrons and holes have the same relaxation time. At 600 K they hold only for a perfect crystal, since a real one's defects can outnumber so few carriers. At 300 K so few carriers cross the gap that they aren't given.", "A null Seebeck coefficient at one doping is where the Fermi level would lie over 0.5 eV beyond the gap, which wasn't calculated.", "The highest power factor is sought among the dopings of 10¹⁷ to 10²¹ per cm³ that give the coefficient the carriers' own sign, and leave the Fermi level within 0.5 eV of the gap. At 300 K its coefficient is under 100 μV/K in size, so the carriers' own conduction of heat would leave a poor thermoelectric."]}, "run_times": {"this_property": ["r²SCAN single point, 2 runs (7 atoms): 6 s (75 k-points) and 13 s (200 k-points) on 4 vCPUs (AMD EPYC).", "r²SCAN single point with band energies, 2 runs (7 atoms, 75 k-points): 7 s (bands at 12 k-points) and 19 s (bands at 49 k-points) on 4 vCPUs (AMD EPYC).", "r²SCAN+SOC single point with band energies, 3 runs (7 atoms, 75 k-points): from 9 s (bands at 27 k-points) to 25 s (bands at 29 k-points) on 16 vCPUs, summing to 56 s.", "r²SCAN+SOC single point with band energies (7 atoms, 75 k-points, bands at 3 k-points): 41 s on 4 vCPUs (Intel Xeon).", "r²SCAN+SOC single point with band energies (7 atoms, 75 k-points, bands at 163 k-points): 2.7 min on 4 vCPUs (Intel Xeon).", "BoltzTraP2, band interpolation and Boltzmann transport, 3 runs (7 atoms, 20 bands): from 22 s to 35 s (both of those: 233 irreducible k-points) on 4 vCPUs (AMD EPYC), summing to 83 s.", "BoltzTraP2, band interpolation and search for valleys (7 atoms, 20 bands, 76 irreducible k-points): 9 s on 4 vCPUs (Intel Xeon).", "Together these used 38 vCPU-minutes."]}}